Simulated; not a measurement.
{"formula": "Nb4Pd4Pt3", "space_group": "C2/m", "property": "plasma frequency and Fermi velocity", "method": {"name": "r²SCAN", "program": "The DFT code and BoltzTraP2 26.3.1", "known_error": "In our tests on 28 metals, its plasma frequencies missed the measured ones by 13% in the median and were mostly too high, most of all in the magnets Fe and FeSn, at 1.7 and 2.6 times the measured."}, "notes": ["BoltzTraP2 interpolated the bands from 2527 irreducible k-points. The sums over the Fermi surface are at 300 K, without spin–orbit coupling. The plasma frequency is Drude's, unscreened. All electrons are taken to have one mean free path λ, which isn't calculated. Correlations that make electrons heavier are left out."], "structure": {"cell": {"a": 28.389, "b": 4.438, "c": 2.774, "beta": 94.03}, "sites": [["Nb", "4i", 0.1784, 0, 0.7034], ["Nb", "4i", 0.4457, 0, 0.3762], ["Pd", "4i", 0.0921, 0, 0.147], ["Pd", "4i", 0.2656, 0, 0.2613], ["Pt", "2a", 0, 0, 0], ["Pt", "4i", 0.3549, 0, 0.8244]], "relaxed_in": "r²SCAN", "starting_structure": "a calculated one from the Alexandria database"}, "values": {"plasma_frequency_eV": 4.78, "rms_fermi_velocity_1e5_m_per_s": 5.03, "resistivity_times_mean_free_path_1e-16_ohm_m2": 11.4, "lowest_plasma_frequency_eV": 2.12, "highest_plasma_frequency_eV": 6.9, "resistivity_times_mean_free_path_along_best_axis_1e-16_ohm_m2": 5.7, "resistivity_times_mean_free_path_along_worst_axis_1e-16_ohm_m2": 47.8}, "ground_state": {"method": "r²SCAN", "program": "dft", "energy_above_hull_meV_per_atom": 94, "magnetic_order": "none"}, "notes_on_the_results": {"notes": ["The plasma frequency is 6.90 eV along c, 4.04 along b and 2.12 normal to the bc plane, with a root mean square of 4.78. On their own k-mesh, these sums have 0.55 states per eV and atom at the Fermi level.", "The resistivity times λ is 5.70 × 10⁻¹⁶ Ω m² along c, 15.2 along b and 47.8 normal to the bc plane, with a harmonic mean of 11.4."]}, "run_times": {"this_property": ["r²SCAN single point with band energies, 10 runs (11 atoms, 240 k-points): from 11 s (bands at 320 k-points) to 49 s (bands at 843 k-points) on 16 vCPUs, summing to 4.8 min.", "BoltzTraP2, band interpolation and Boltzmann transport, 4 runs (11 atoms, 13 bands): from 3 s (124 irreducible k-points) to 29 s (2,527 irreducible k-points) on 4 vCPUs (AMD EPYC), summing to 43 s.", "Together these used 79 vCPU-minutes."]}}